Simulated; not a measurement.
{"formula": "Zn2VO(PO4)2", "space_group": "I4cm", "property": "lattice thermal conductivity", "of": {"temperature_K": 300}, "method": {"name": "the phonons' Boltzmann equation with three-phonon, four-phonon and isotope scattering but none by spins, and wave-like tunnelling between branches, on forces from r²SCAN+U", "program": "The DFT code, phono3py 4.13 and FourPhonon 1.3, with our own scripts for the force constants", "known_error": "In our tests near 300 K, some in PBEsol, crystals that were too anharmonic for this method or had imaginary modes came out at 0.3 to 4 times the measured value."}, "notes": ["The forces are those of the antiferromagnetic state that was calculated, at 0 K. Heat that the spins carry is left out, and so is their scattering of phonons. That scattering would lower the lattice's part, above all where the spins are disordered. In our test at 300 K, MnF₂, MnO and MnTe, and NiO and Fe₂O₃ with a U, came out at 0.7 to 1.4 times their measured conductivities, but Cr₂O₃ at 3.4 times.", "An element's sites are numbered in the order in which the structure lists them.", "Wavevectors q are in the reciprocal axes of the conventional cell.", "The remaining notes are on the crystal's structure and ground state.", "r²SCAN+U can choose the wrong magnetic order, or give one to a crystal that really has none.", "A U can give moments to a compound with one d electron that really has none, as it does the metal SrVO₃, and VO₂, whose ions really pair."], "caution": "Some of these results are doubtful; see the notes after them.", "values": {"conductivity_W_per_m_K": null}, "structure": {"cell": {"a": 8.91, "c": 9.07}, "sites": [["Zn", "8c", 0.1182, 0.6182, 0], ["V", "4a", 0, 0, 0.164], ["P", "8c", 0.1937, 0.6937, 0.6448], ["O", "4a", 0, 0, 0.3382], ["O", "8c", 0.105, 0.605, 0.5275], ["O", "8c", 0.1493, 0.6493, 0.797], ["O", "16d", 0.1354, 0.173, 0.6121]], "relaxed_in": "r²SCAN+U (U = 1 eV on V)", "starting_structure": "a measured one from the Crystallography Open Database"}, "ground_state": {"method": "r²SCAN+U", "program": "dft", "energy_above_hull_meV_per_atom": 5, "magnetic_order": "antiferromagnetic"}, "notes_on_the_results": {"notes": ["The conductivity isn't settled, since the calculation gives its phonons a mean width of 11.2% of their frequencies, which is too wide for the method, whose limit is 8%. That width may be the method's error, since the crystal has stiff bonds, with phonons up to 1289 cm⁻¹, and where such bonds swing, as in a molecular ion, this method can overstate four-phonon scattering. Without four-phonon scattering, whose calculated rates are unsure once they are so high, the mean width would be 4.9%. The fitted force constants give no imaginary phonon.", "The solution itself came to 1.02 W/(m K), as a mean over directions. That and the figures below may be far off, and count as no values. In our tests, crystals that were too anharmonic mostly came out at 0.4 to 0.9 times their measured conductivities, but CuI at 4 times. The force constants were fitted to the forces in 50 randomly displaced supercells, with Born charges found by perturbation theory with PBEsol+U, on the crystal as relaxed in that, with a U of 2.4 eV on V.", "By direction, the solution came to 1.19 W/(m K) in the plane of a and b, and 0.67 along c.", "The heat capacity is 2.18 MJ/(m³ K). In displacements as large as classical thermal motion's, the cubic forces are 14% of the harmonic ones. The strongest bonds set that figure, which says little of a loosely held atom. Over all the modes, most of which carry little heat, the phonons' widths are on average 11.2% of their frequencies, and would be 4.9% without four-phonon scattering. Four-phonon collisions make 47% of the scattering of those that carry the heat.", "Half of the heat is carried by phonons below 75 cm⁻¹, and nine tenths below 394, in a spectrum that reaches 1289 and whose widest gap runs from 682 to 929. Half is carried by free paths of over 1.4 nm, in modes that hold 2.2% of the heat capacity. Half is carried by phonons that are faster than 2.4 km/s, and half by those that live longer than 0.61 ps. These medians follow whichever modes still carry the heat, so more scattering can raise them.", "By frequency, in steps of 50 cm⁻¹ from zero, the shares of the heat are 36, 20, 6, 5, 4, 3, 5, 13, 4 and 1%, with 4% above 500. By branch, counted from the lowest at each wavevector, the first 6 carry 9, 23, 13, 3, 2 and 3%, and the other 78 together 48%.", "These are the 8 modes with the largest shares of the heat on this mesh of 250 wavevectors, each with its number of equivalent wavevectors, its frequency, speed and lifetime, and their joint share: branch 2 at q = (1/5, 0, 0), ×4, 32 cm⁻¹, 4.0 km/s, 10 ps, 13.9%; branch 3 at q = (0, 0, 1/5), ×2, 40 cm⁻¹, 5.2 km/s, 3.0 ps, 3.3%; branch 2 at q = (1/5, 0, 1/5), ×8, 34 cm⁻¹, 3.5 km/s, 1.5 ps, 2.7%; branch 3 at q = (1/5, 0, 0), ×4, 45 cm⁻¹, 5.5 km/s, 0.89 ps, 2.2%; branch 1 at q = (1/5, 1/5, 0), ×4, 24 cm⁻¹, 2.4 km/s, 5.2 ps, 2.1%; branch 1 at q = (1/5, 0, 0), ×4, 16 cm⁻¹, 2.2 km/s, 4.0 ps, 1.7%; branch 1 at q = (2/5, 1/5, 0), ×8, 39 cm⁻¹, 2.4 km/s, 2.5 ps, 1.6%; branch 3 at q = (2/5, 1/5, 1/5), ×16, 55 cm⁻¹, 3.0 km/s, 0.84 ps, 1.6%. The modes nearest Γ also stand for the longer waves that the mesh misses, so their shares, and those of the lowest frequencies, depend on the mesh. The four-phonon rates are sampled at random, so the lifetime and share of a mode that is scattered mostly that way can be far off.", "It would be 71% higher without four-phonon scattering, the same with one isotope of each element, and the same by relaxation times. Tunnelling between modes gives 60% of it, or 0.61 W/(m K), which is left out of the shares of the heat above. Our own correction for the longest sound waves, which phono3py's mesh samples poorly, gives 5% of the conductivity. In grains of 100 nm, whose walls scatter every phonon, it is 0.99 W/(m K), or 97% as much. Of the heat in those grains, tunnelling aside, half is carried below 92 cm⁻¹ and nine tenths below 395, and the lowest three branches carry 40%. With the bulk crystal's tunnelling, the conductivity within such a grain is 1.15 W/(m K) along a, 1.15 along b and 0.66 along c. Tunnelling isn't calculated again for the mean values without four-phonon scattering, with one isotope of each element and in grains, but is held at 0.61 W/(m K).", "By the fitted force constants, the lowest optical mode at Γ is 45 cm⁻¹, moving the atoms mostly along c, with 51% of its kinetic energy on O (19% on O4 and 17% on O1) and 48% on V; and the lowest mode of the waves that double the cell, at the zone-boundary point q = (0, 0, 1), is 45 cm⁻¹, moving the atoms mostly perpendicular to c, with 47% of its kinetic energy on Zn, 31% on O (14% on O4) and 13% on P.", "At 300 K its phonons are strongly damped. Heat then also shifts their frequencies, which is left out, and can change the value by a third or more. The widths and the four-phonon share may be too high, and the conductivity too low, since the crystal has stiff bonds, with phonons up to 1289 cm⁻¹, and where such bonds swing, as in a molecular ion, this method can overstate four-phonon scattering.", "A separate calculation of its harmonic spectrum, by frozen waves, found no imaginary mode at its own wavevectors."]}, "run_times": {"this_property": ["Drawing of randomly displaced supercells: 3 s on 4 vCPUs (AMD EPYC).", "r²SCAN+U single point, 54 runs (spin-polarised): from 15 s (84 atoms, 2 k-points) to 2.2 min (140 atoms, 2×2×2 k-mesh) on 16 vCPUs (AMD EPYC), summing to 33 min.", "PBEsol+U single point, 2 runs (28 atoms, 3×3×3 k-mesh, spin-polarised): 20 to 22 s each on 4 vCPUs (AMD EPYC).", "PBEsol+U single point (28 atoms, 5×5×5 k-mesh, spin-polarised): 23 s on 16 vCPUs (AMD EPYC).", "PBEsol+U search for the lowest filling of the orbitals (28 atoms, 2×2×2 k-mesh, spin-polarised, light settings): 8 s on 4 vCPUs (AMD EPYC).", "PBEsol+U relaxation (28 atoms, 3×3×3 k-mesh, spin-polarised, 5 steps): 13 s on 16 vCPUs (AMD EPYC).", "PBEsol+U single point with band energies, 2 runs (28 atoms, 5×5×5 k-mesh, spin-polarised): 33 s (bands at 46 k-points) and 39 s (bands at 43 k-points) on 16 vCPUs (AMD EPYC).", "PBEsol+U DFPT permittivity and Born charges with their ground state (28 atoms, 3×3×3 k-mesh, spin-polarised): 2.5 min on 16 vCPUs (AMD EPYC).", "phono3py and FourPhonon, phonon Boltzmann transport with three-phonon scattering and randomly sampled four-phonon processes, after a fit of force constants to given forces (28 atoms, 250 three-phonon q-points): 7.0 min on 16 vCPUs (AMD EPYC).", "Together these used 12 vCPU-hours."]}}